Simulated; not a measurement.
{"formula": "HgSe", "space_group": "Pnma", "property": "refractive index and optical absorption", "method": {"name": "r²SCAN+rVV10 by independent particles, moved to HSE06's gap, without excitons, local fields, phonons or spin–orbit coupling", "program": "dft", "known_error": "In our tests on 54 crystals with direct gaps over 1.2 eV, it missed the refractive index measured below the gap by 3% on average, while Abbe numbers were about a quarter too high, and absorption near the edge was often only half the measured."}, "caution": "Some of these results are doubtful; see the notes after them.", "values": {"refractive_index_at_long_wavelengths": 3.13, "electronic_permittivity": 9.8, "refractive_index_at_589_nm": 3.42, "refractive_index_at_589_nm_by_polarisation": {"along a": 3.38, "along b": 3.47, "along c": 3.48}, "birefringence_at_long_wavelengths": 0.638, "birefringence_at_589_nm": 0.097, "abbe_number": null, "onset_of_direct_absorption_at_1_per_μm_eV": 0.79, "onset_above_band_gap_eV": 0.01, "onset_of_direct_absorption_at_10_per_μm_eV": 2.01, "direct_absorption_at_589_nm_per_μm": 11, "efficiency_of_an_ideal_solar_cell_0.5_μm_thick_by_direct_absorption_percent": 24.8}, "measured": ["Measured on HgSe (zincblende, F-43m): electronic permittivity 21.", "Measured on HgSe (F-43m): electronic permittivity 12.", "Measured on HgSe (zincblende, F-43m): electronic permittivity 15.9.", "Measured on HgSe (F-43m): refractive index 3.46 (at 589 nm)."], "structure": {"cell": {"a": 8.348, "b": 4.155, "c": 6.31}, "sites": [["Hg", "4c", 0.2137, 0.25, 0.0714], ["Se", "4c", 0.4147, 0.25, 0.7633]], "relaxed_in": "r²SCAN+rVV10", "starting_structure": "a calculated one from the Alexandria database"}, "ground_state": {"method": "r²SCAN+rVV10", "program": "dft", "energy_above_hull_meV_per_atom": 46, "magnetic_order": "none"}, "notes_on_the_results": {"notes": ["Every transition is moved up by 0.39 eV, which makes the least direct gap 0.79 eV, as in HSE06. That is also its band gap.", "The transition across r²SCAN+rVV10's least direct gap, at Γ, is allowed: its Kane energy 2|p|²/m is 2.08 eV, as a mean over polarisations (0.00 along a, 6.2 along b and 0.00 along c).", "Some polarisation reaches 1 per μm at 0.79 eV, and at 1.92 eV all of them do, a spread of 1.14 eV. By axis, it is first reached at 1.92 eV along a, 0.79 eV along b and 1.28 eV along c.", "Up to 8 eV, the mean ε₂, smoothed by 0.1 eV, has a peak of 13 at 4.3 eV.", "Light of 589 nm lies above the direct gap, so the index there is the real part of a complex one, which we haven't tested and which can change fast with the wavelength. The mean index rises by 0.2237 from 656 to 486 nm, for an Abbe number of 10.8, which doesn't count, since the crystal absorbs at or near those wavelengths.", "Sunlight (AM1.5G) offers 55.4 mA/cm² above the band gap of 0.79 eV, of which a film 500 nm thick on a mirror, with no reflection at its front, absorbs 53.6. With only the radiative loss of a perfect absorber with that gap, a film's efficiency would be 24.8%. That is as uncertain as the absorption near the edge.", "The shift exceeds the gap that it corrects, so the strength of the absorption near the edge is uncertain. Local fields would lower the index and the absorption most for light polarised perpendicular to its layers. In our tests on four layered semiconductors, that index less the one within the layers was 0.2 to 0.6 too high, so a large birefringence may be half the real one, and a small one many times too small or of the wrong sign. If p, d or f levels of Hg form a band edge, spin–orbit coupling mixes them, which can shrink the spread between polarisations.", "The onsets share the error of HSE06's gap. In our tests on 27 semiconductors to which it gave under 1 eV, HSE06 missed the measured gap by 0.2 eV on average.", "The remaining notes are on the crystal's structure and ground state.", "The crystal lies 46 meV per atom above another structure of this formula, one from the Materials Project in space group P3_221.", "Another structure of this formula, a measured one (COD 9000047) in space group F-43m, lies 21 meV per atom below the crystal.", "In r²SCAN+rVV10, a gap as narrow as this crystal's is often half the real one, or less."]}, "run_times": {"this_property": ["HSE06 single point with band energies (8 atoms, 108 k-points, bands at 2 k-points): 27 s on 16 vCPUs (AMD EPYC).", "r²SCAN+rVV10 single point with independent-particle optics (8 atoms, 144 k-points, 72-point k-mesh for the optics, 112 bands, k·p interpolation between the k-points): 58 s on 4 vCPUs (AMD EPYC).", "r²SCAN+rVV10 single point with independent-particle optics (8 atoms, 144 k-points, 1 k-point for the optics, 11 empty bands): 24 s on 4 vCPUs (AMD EPYC).", "Together these used 13 vCPU-minutes."]}}